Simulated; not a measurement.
{"molecule": "La(OEt)3", "what": "How triethoxolanthanum ionises, takes up an electron and breaks into ions, in the gas", "formula": "C6H15LaO3", "ligands": {"OEt": "ethoxo"}, "about": "Each species is calculated as one molecule in vacuum, in its lowest form found. Molecules are chosen to fill series, and some have never been made.", "series": ["The ions of M(OEt)3, in the gas", "The ions of La(OEt)2X, in the gas", "The ions of LaX3, in the gas", "The ions of LaH₃₋ₙ(OEt)ₙ, in the gas", "The ions of LaCl₃₋ₙ(OEt)ₙ, in the gas", "The ions of La(NH2)₃₋ₙ(OEt)ₙ, in the gas", "The ions of La(OH)₃₋ₙ(OEt)ₙ, in the gas", "Ions by the loss of OEt from M(OEt)3, in the gas", "Ions by the loss of OEt from La(OEt)2X, in the gas", "Ions by the loss of X from La(OEt)2X, in the gas", "Ions by the loss of X from LaX3, in the gas"], "method": {"program": "PySCF 2.15.1, with density fitting. Our own code converges most of its orbitals, by direct minimisation, moves the atoms, and does some of its sums in a faster order.", "structures": "Relaxed in ωB97X-D3(BJ) and def2-TZVP (def2-SVP on C and H past 12 atoms), with core potentials beyond Kr, and with diffuse s and p functions for an anion. Differences of its forces gave the harmonic vibrations. Hirshfeld's charges and spins rest on spherical, spin-restricted Hartree–Fock atoms in their ground configurations, with fractional fillings.", "search": "A neutral's shapes, conformers and spins were searched with the learned potential OrbMol-v2, and then with DFT. Each ion was relaxed in its likely spins, first in def2-SVP, from the neutral's structure, from forms that the potential proposed and, with up to 8 atoms, from stretched and bent ones. It's the lowest form that any start reached, even if its bonds changed. Other isomers weren't searched for, and may lie lower.", "energies": "Differences of single points on those structures, with all electrons and scalar relativity (X2C), in x2c-TZVPPall with diffuse s, p and d functions (on H, x2c-TZVPall with a diffuse s). Each electronic state is the lowest found in ωB97X-D3(BJ), and the other methods start from it. Open shells are unrestricted, and so is a singlet where that was found to lower it. The main method is ωB97M-V, whose VV10 term is added after convergence, and B2GP-PLYP is a double hybrid. Each species has the spin that is lowest in ωB97M-V, unless all three other functionals put another lower. PBE0, and r²SCAN more so, tend to spread a hole or an extra electron too widely, which makes such ions too stable. An anion counts only if it holds its electron, in ωB97M-V and at its own structure, since the energy of one that doesn't depends on the basis.", "shared_terms": "Every method's value includes the same spin–orbit shift, from two-component X2C with Boettger's screening, in a split-valence basis, with 30% exact and 70% non-collinear Slater exchange, whose spin part is scaled where a transition metal's spin would otherwise change. In tests that scaling itself lowered a state by up to 0.14 eV (2% of an ionisation energy), and which states had it isn't recorded. The shift can also miss much of a degenerate level's lowering, which matters most in small radicals of heavy metals. Adiabatic values and thresholds are for 0 K, with the same unscaled zero-point energies. Vertical ones have none. An affinity is positive where the anion lies below the neutral.", "neutrals_whose_search_was_refined_in_PBE0-D3(BJ)_in_dft": ["La(OEt)3", "La(OEt)2", "OEt"]}, "checks_against_measurements": ["On 24 measured vertical ionisation energies of transition metals' compounds (d⁰ and d¹⁰ halides and oxides, metallocenes and two carbonyls), ωB97M-V is off by a mean of 0.22 eV (2.3%), which passes the limit of 5% that was set beforehand, as do its trends. It had no case like this one, so this counts as unchecked.", "On 23 measured adiabatic ionisation energies of transition metals' compounds (small oxides, carbonyls, Cp compounds and three monofluorides), ωB97M-V is off by a mean of 0.22 eV (2.9%), which passes the limit of 5% that was set beforehand, as do its trends. It had no case like this one, so this counts as unchecked.", "On 36 measured adiabatic electron affinities of transition metals' compounds (mostly oxides and carbonyls, with only two halides), ωB97M-V is off by a mean of 0.20 eV (9.8%), which passes the limit of 12% that was set beforehand, as do its trends. It had no case like this one, so this counts as unchecked.", "On 14 measured vertical detachment energies (two thirds of them of metal halides' closed-shell anions), ωB97M-V is off by a mean of 0.13 eV (2.7%), but that is too few to judge. It gave no value for 1 more. Its mean signed error is -2.0%, and its largest is 0.22 eV. Its differences between related molecules are 17% off, and 5 of the 5 that are clearly not zero have the right sign. The other methods' mean errors are PBE0-D3(BJ) 11.1% on 14, r²SCAN-D4 15.0% on 14, B2GP-PLYP-D3(BJ) 5.4% on 14, CCSD(T) 1.2% on 14.", "On 16 measured thresholds of dissociative ionisation (of halomethanes, three hydrides and three carbonyls), ωB97M-V is off by a mean of 0.25 eV (2.1%), which passes the limit of 3% that was set beforehand, as do its trends. It had no case like this one, so this counts as unchecked.", "Vertical affinities and the other thresholds have no check of their own."], "check_of_the_search": "120 of these molecules, of up to 25 atoms, were drawn at random and calculated again from other starts, with twice the search. Of 63 main-group ones, 59 kept their ionisation energies and adiabatic affinity within 0.05 eV (about 0.5% of an ionisation energy), and in 1 a value changed by over 0.2 eV or only one search found the ion. Of 57 with a transition metal, 54 kept their ionisation energies and adiabatic affinity within 0.05 eV (about 0.5% of an ionisation energy), and in none a value changed by over 0.2 eV or only one search found the ion.", "check_in_a_second_code": "Psi4 1.11 repeated ωB97M-V's single points for 56 small molecules drawn at random, from its own first guess and with no search for the electronic state. Of 99 adiabatic ionisation energies and affinities, 88 agree within 0.02 eV (about 0.2% of an ionisation energy, or 1% of an affinity), and 9 differ by over 0.1 eV. In 8 of those Psi4's total energies are the higher, as they would be if it stopped in a higher state. The median difference is 0.3 meV. ", "doubts": ["Some of these results are doubtful; see the notes after them."], "ionisation": {"vertical_ionisation_energy": {"eV": {"ωB97M-V": 9.03, "PBE0-D3(BJ)": 8.42, "r²SCAN-D4": 7.95, "B2GP-PLYP-D3(BJ)": 9.11}, "agreement": "They agree on its sign, and span 1.16 eV (13% of ωB97M-V's).", "of_which_eV": {"spin–orbit": 0.0}}, "adiabatic_ionisation_energy": {"eV": {"ωB97M-V": 8.07, "PBE0-D3(BJ)": 7.92, "r²SCAN-D4": 7.79, "B2GP-PLYP-D3(BJ)": 8.15}, "agreement": "They agree on its sign, and span 0.36 eV (4% of ωB97M-V's).", "of_which_eV": {"zero-point": -0.04, "spin–orbit": 0.0}}, "the_ion's_relaxation_from_the_neutral's_structure_in_ωB97M-V_eV": -0.92, "the_orbital_that_is_emptied_in_ωB97M-V": {"percent_on": {"O 2p": 73, "H 1s": 16, "C 2p": 6}, "rms_radius_Å": 1.6, "without_that_electron_it_is_a": "doublet"}}, "attachment": {"vertical_electron_affinity": {"eV": {"ωB97M-V": 0.26, "PBE0-D3(BJ)": 0.43, "r²SCAN-D4": 0.43, "B2GP-PLYP-D3(BJ)": 0.36}, "agreement": "They agree on its sign, and span 0.17 eV (65% of ωB97M-V's).", "of_which_eV": {"spin–orbit": 0.0}}, "adiabatic_electron_affinity": {"eV": {"ωB97M-V": 0.35, "PBE0-D3(BJ)": 0.51, "r²SCAN-D4": 0.51, "B2GP-PLYP-D3(BJ)": 0.46}, "agreement": "They agree on its sign, and span 0.16 eV (46% of ωB97M-V's).", "of_which_eV": {"zero-point": 0.05, "spin–orbit": 0.01}}, "anion's_vertical_detachment_energy": {"eV": {"ωB97M-V": 0.49, "PBE0-D3(BJ)": 0.64, "r²SCAN-D4": 0.61, "B2GP-PLYP-D3(BJ)": 0.58}, "agreement": "They agree on its sign, and span 0.15 eV (31% of ωB97M-V's).", "of_which_eV": {"spin–orbit": 0.0}}, "the_ion's_relaxation_from_the_neutral's_structure_in_ωB97M-V_eV": -0.03, "the_extra_electron's_orbital_in_the_relaxed_anion_in_ωB97M-V": {"percent_on": {"La 6s": 47, "La 5d": 16, "beyond the free atoms' filled and partly filled shells": 34}, "rms_radius_Å": 3.2, "without_that_electron_it_is_a": "singlet"}}, "breaking": {"a_threshold_is": "The least energy that an electron has to bring, for two parts at rest in their lowest forms. An ion can appear later than that, since no barrier or rate of breaking is calculated, and attachment happens only at the molecule's resonances, which aren't calculated either. A negative threshold means that the step gives out energy. To break a bond into neutrals or an ion pair, an electron usually has to excite the molecule first, which can take several eV more than the energy given. Only the breaks that are listed were calculated, and another, such as one within a ligand or the loss of H2 or HX, may need less.", "breaks": [{"parts": [{"species": "La(OEt)2", "name": "diethoxolanthanum", "spins": {"La(OEt)2": "doublet", "La(OEt)2⁺": "singlet", "La(OEt)2⁻": "singlet"}, "in_ωB97M-V_eV": {"adiabatic ionisation energy": 4.67, "adiabatic electron affinity": 0.63}}, {"species": "OEt", "name": "ethoxyl radical", "spins": {"OEt": "doublet", "OEt⁺": "singlet", "OEt⁻": "singlet"}, "in_ωB97M-V_eV": {"adiabatic ionisation energy, to OEt⁺ (rearranged)": 6.28, "adiabatic electron affinity": 1.55}, "notes": ["OEt⁺ has 1 stretched or broken C–H bond (1.89 Å) and 1 new O–H contact at a bonding distance (0.98 Å).", "In the search's def2-SVP, the lowest form with the neutral's bonds is a triplet 3.9 eV higher, which may not be a minimum."]}], "thresholds": [{"bond dissociation energy at 0 K": "La(OEt)3 → La(OEt)2 + OEt", "eV": {"ωB97M-V": 4.63, "PBE0-D3(BJ)": 4.36, "r²SCAN-D4": 4.33, "B2GP-PLYP-D3(BJ)": 4.6}, "agreement": "They agree on its sign, and span 0.30 eV (6% of ωB97M-V's).", "of_which_eV": {"zero-point": -0.12, "spin–orbit": 0.01}}, {"dissociative ionisation": "e⁻ + La(OEt)3 → La(OEt)2⁺ + OEt + 2 e⁻", "eV": {"ωB97M-V": 9.3, "PBE0-D3(BJ)": 9.12, "r²SCAN-D4": 9.07, "B2GP-PLYP-D3(BJ)": 9.35}, "agreement": "They agree on its sign, and span 0.28 eV (3% of ωB97M-V's).", "of_which_eV": {"zero-point": -0.1, "spin–orbit": 0.0}, "dissociation_energy_of_La(OEt)3⁺_into_these_in_ωB97M-V_eV": 1.23}, {"dissociative ionisation": "e⁻ + La(OEt)3 → La(OEt)2 + OEt⁺ (rearranged) + 2 e⁻", "eV": {"ωB97M-V": 10.91, "PBE0-D3(BJ)": 10.77, "r²SCAN-D4": 10.77, "B2GP-PLYP-D3(BJ)": 10.88}, "agreement": "They agree on its sign, and span 0.14 eV (1% of ωB97M-V's).", "of_which_eV": {"zero-point": -0.01, "spin–orbit": 0.01}, "dissociation_energy_of_La(OEt)3⁺_into_these_in_ωB97M-V_eV": 2.84}, {"dissociative attachment": "e⁻ + La(OEt)3 → La(OEt)2⁻ + OEt", "eV": {"ωB97M-V": 4.0, "PBE0-D3(BJ)": 3.81, "r²SCAN-D4": 3.88, "B2GP-PLYP-D3(BJ)": 3.98}, "agreement": "They agree on its sign, and span 0.19 eV (5% of ωB97M-V's).", "of_which_eV": {"zero-point": -0.15, "spin–orbit": 0.02}, "dissociation_energy_of_La(OEt)3⁻_into_these_in_ωB97M-V_eV": 4.36}, {"dissociative attachment": "e⁻ + La(OEt)3 → La(OEt)2 + OEt⁻", "eV": {"ωB97M-V": 3.08, "PBE0-D3(BJ)": 2.9, "r²SCAN-D4": 2.84, "B2GP-PLYP-D3(BJ)": 2.99}, "agreement": "They agree on its sign, and span 0.24 eV (8% of ωB97M-V's).", "of_which_eV": {"zero-point": -0.12, "spin–orbit": 0.01}, "dissociation_energy_of_La(OEt)3⁻_into_these_in_ωB97M-V_eV": 3.44}, {"ion pair": "e⁻ + La(OEt)3 → La(OEt)2⁺ + OEt⁻ + e⁻", "eV": {"ωB97M-V": 7.75, "PBE0-D3(BJ)": 7.66, "r²SCAN-D4": 7.57, "B2GP-PLYP-D3(BJ)": 7.74}, "agreement": "They agree on its sign, and span 0.18 eV (2% of ωB97M-V's).", "of_which_eV": {"zero-point": -0.09, "spin–orbit": 0.0}}]}], "notes": ["In ωB97M-V the lowest dissociative ionisation here is e⁻ + La(OEt)3 → La(OEt)2⁺ + OEt + 2 e⁻, at 9.30 eV. It's the lowest in the other methods too.", "In ωB97M-V the lowest dissociative attachment here is e⁻ + La(OEt)3 → La(OEt)2 + OEt⁻, at 3.08 eV. It's the lowest in the other methods too."]}, "structures": [{"species": "La(OEt)3", "spin": "singlet", "in_ωB97X-D3(BJ)": {"parts": [{"part": "La", "count": 1, "Hirshfeld_charge_e": 1.03}, {"part": "OEt", "count": 3, "distances_Å": {"La–O": 2.188}, "Hirshfeld_charge_e": -0.34}], "angles_degrees": {"O–La–O": [113, 115]}, "zero_point_energy_eV": 5.681, "atoms_Å": "La 0.000 0.000 0.000; C -1.659 0.472 3.797; C -1.466 1.618 2.808; O -0.924 1.169 1.602; H -2.095 0.828 4.745; H -0.692 -0.007 4.024; H -2.329 -0.294 3.373; H -2.442 2.111 2.626; H -0.808 2.387 3.261; C -2.111 -3.338 1.408; C -1.390 -3.275 0.065; O -0.842 -2.012 -0.169; H -2.927 -2.597 1.442; H -2.543 -4.336 1.586; H -1.414 -3.112 2.231; H -2.102 -3.534 -0.745; H -0.596 -4.047 0.038; C 3.863 -1.091 1.231; C 3.561 -0.059 0.149; O 2.188 0.082 -0.063; H 4.948 -1.200 1.391; H 3.455 -2.075 0.947; H 3.403 -0.790 2.187; H 4.062 -0.361 -0.793; H 4.005 0.915 0.439"}}, {"species": "La(OEt)3⁺", "spin": "doublet", "⟨S²⟩_in_ωB97M-V": 0.75, "starts_relaxed": {"by the learned potential": 36, "by DFT": 3}, "in_ωB97X-D3(BJ)": {"parts": [{"part": "La", "count": 1, "Hirshfeld_charge_e": 1.14, "Hirshfeld_spin": 0.01}, {"part": "OEt", "count": 2, "distances_Å": {"La–O": 2.108}, "Hirshfeld_charge_e": -0.23, "Hirshfeld_spin": 0.01}, {"part": "OEt", "count": 1, "distances_Å": {"La–O": 2.548}, "Hirshfeld_charge_e": 0.31, "Hirshfeld_spin": 0.97}], "angles_degrees": {"O–La–O": [98, 99, 111]}, "zero_point_energy_eV": 5.639, "atoms_Å": "La 0.000 0.000 0.000; C -0.791 -0.054 4.055; C -0.396 1.186 3.271; O -0.193 0.894 1.899; H -0.955 0.194 5.116; H -0.002 -0.822 4.004; H -1.722 -0.489 3.658; H -1.179 1.960 3.355; H 0.532 1.623 3.680; C -1.035 -3.492 1.951; C -0.551 -3.420 0.512; O -0.295 -2.084 0.114; H -1.968 -2.920 2.080; H -1.232 -4.535 2.242; H -0.281 -3.081 2.642; H -1.303 -3.854 -0.170; H 0.375 -4.009 0.386; C 2.775 -1.256 1.928; C 3.407 -0.599 0.719; O 2.542 -0.024 -0.170; H 3.549 -1.691 2.578; H 2.095 -2.066 1.618; H 2.209 -0.518 2.518; H 4.048 -1.286 0.110; H 4.156 0.194 0.969"}}, {"species": "La(OEt)3⁻", "spin": "doublet", "⟨S²⟩_in_ωB97M-V": 0.75, "starts_relaxed": {"by the learned potential": 36, "by DFT": 3}, "in_ωB97X-D3(BJ)": {"parts": [{"part": "La", "count": 1, "Hirshfeld_charge_e": 0.28, "Hirshfeld_spin": 0.96}, {"part": "OEt", "count": 3, "distances_Å": {"La–O": 2.225}, "Hirshfeld_charge_e": -0.43, "Hirshfeld_spin": 0.01}], "angles_degrees": {"O–La–O": [106, 107]}, "zero_point_energy_eV": 5.634, "atoms_Å": "La 0.000 0.000 0.000; C -0.752 0.153 4.109; C -1.162 1.262 3.137; O -0.828 0.958 1.830; H -1.025 0.403 5.150; H 0.338 -0.010 4.063; H -1.244 -0.795 3.836; H -2.258 1.432 3.235; H -0.680 2.212 3.458; C -1.377 -3.493 1.847; C -1.156 -3.364 0.338; O -0.779 -2.084 -0.024; H -2.164 -2.795 2.177; H -1.677 -4.519 2.128; H -0.452 -3.238 2.391; H -2.092 -3.663 -0.185; H -0.386 -4.107 0.028; C 3.191 -1.334 2.171; C 3.401 -0.517 0.893; O 2.202 -0.158 0.306; H 4.151 -1.624 2.634; H 2.620 -2.250 1.945; H 2.612 -0.749 2.905; H 4.024 -1.113 0.189; H 4.005 0.384 1.143"}}], "notes_on_the_results": {"doubts": ["OEt keeps 1 imaginary mode, of up to 64i cm⁻¹, which pushing the atoms that way didn't remove."]}, "run_times": ["ωB97X-D3(BJ) relaxations of a neutral species, with its vibrations, and its single points in four functionals and with spin–orbit coupling, and its ions at that structure, its Hartree–Fock orbitals and its dipole in small fields, in PySCF (25 atoms): 1,602 s on 16 vCPUs (Intel Xeon).", "search over the ions' shapes, conformers and spins, with the learned potential OrbMol-v2, 3 runs (8 to 25 atoms): 68 to 152 s each on 4 vCPUs (AMD EPYC, Intel Xeon).", "ωB97X-D3(BJ) relaxations of a cation, with its vibrations, and its single points in four functionals and with spin–orbit coupling, in PySCF (25 atoms): 1,230 s on 16 vCPUs (AMD EPYC).", "ωB97X-D3(BJ) relaxations of an anion, with its vibrations, and its single points in four functionals and with spin–orbit coupling, in PySCF (25 atoms): 2,376 s on 16 vCPUs (AMD EPYC).", "ωB97X-D3(BJ) relaxations of a neutral species, with its vibrations, and its single points in four functionals and with spin–orbit coupling, and its ions at that structure, its Hartree–Fock orbitals and its dipole in small fields, in PySCF (17 atoms): 1,380 s on 8 vCPUs (AMD EPYC).", "ωB97X-D3(BJ) relaxations of a cation, with its vibrations, and its single points in four functionals and with spin–orbit coupling, in PySCF (17 atoms): 694 s on 8 vCPUs (AMD EPYC).", "ωB97X-D3(BJ) relaxations of an anion, with its vibrations, and its single points in four functionals and with spin–orbit coupling, in PySCF (17 atoms): 1,393 s on 8 vCPUs (AMD EPYC).", "ωB97X-D3(BJ) relaxations of a neutral species, with its vibrations, and its single points in four functionals and with spin–orbit coupling, and its ions at that structure, its Hartree–Fock orbitals and its dipole in small fields, in PySCF (8 atoms): 363 s on 4 vCPUs (AMD EPYC).", "ωB97X-D3(BJ) relaxations of a cation, with its vibrations, and its single points in four functionals and with spin–orbit coupling, in PySCF (8 atoms): 271 s on 4 vCPUs (AMD EPYC).", "ωB97X-D3(BJ) relaxations of an anion, with its vibrations, and its single points in four functionals and with spin–orbit coupling, in PySCF (8 atoms): 289 s on 4 vCPUs (AMD EPYC)."]}